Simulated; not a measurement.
{"formula": "Ba3Hf2O7", "space_group": "I4/mmm", "property": "doping limits", "method": {"name": "r²SCAN supercells of the charged native defects, at one k-point, corrected for their size, and set against HSE06's band edges", "program": "VASP 6.6.1, with our DFT code for the band edges and the permittivity, and pydefect 0.10.1 for the correction", "known_error": "Where two crystals' limits differed by 0.75 eV or more, the one with the lower value had reached the higher measured carrier density in 26 of 26 p-type pairs, mostly against three oxides, and 36 of 47 n-type ones, and in wide gaps the limits can be too hopeful by 0.7 eV or more."}, "notes": ["The limits are from vacancies of Ba, Hf and O; interstitial Ba, Hf and O; the antisites O on Ba, O on Hf, Ba on O, Hf on O, Hf on Ba and Ba on Hf. Net charges are in brackets, with any spin. With its electrons paired, each is taken at its usual charges, or, if it has none, at growing charges of both signs, up to one that is too great for it, and beyond 4 only as far as its ions' full charges lead. Unpaired electrons are tried where one of those states has a level for them. A listed state needn't be the defect's stable one anywhere in the gap, and at a high charge may include carriers that the host traps beside it. The supercell has 108 atoms, and its images lie 12.5 Å apart. There, at one mean-value k-point, away from Γ, VASP relaxed 95 defect structures with PBEsol, and then, with r²SCAN, each defect's best at each charge that it held. A relaxation stops, often at its first step in the second functional, once it is predicted to gain under 4 meV more in the first or 8 meV in the second, and that gain is counted. One that runs out of steps may have up to 50 meV left. The size correction (after Kumagai and Oba) uses a static permittivity of 22 to 34 by axis.", "A limit is the Fermi level at which the first of these native defects costs nothing, and says nothing of whether a dopant dissolves or is shallow.", "The remaining notes are on the crystal's structure and ground state.", "The gap in r²SCAN is typically 20 to 30% too narrow, by our tests."], "values": {"host_band_gap_eV": 5.19, "p_type_limit_above_valence_band_eV": 0.83, "n_type_limit_below_conduction_band_eV": 0.0, "growth_for_these_limits": "the best for each doping"}, "structure": {"cell": {"a": 4.174, "c": 21.815}, "sites": [["Ba", "2a", 0, 0, 0], ["Ba", "4e", 0, 0, 0.1861], ["Hf", "4e", 0, 0, 0.4032], ["O", "2b", 0, 0, 0.5], ["O", "4e", 0, 0, 0.3078], ["O", "8g", 0, 0.5, 0.0958]], "relaxed_in": "r²SCAN", "starting_structure": "a calculated one from the Materials Project"}, "ground_state": {"method": "r²SCAN", "program": "our DFT code", "energy_above_hull_meV_per_atom": 0, "magnetic_order": "none"}, "notes_on_the_results": {"notes": ["Aligned by the mean electrostatic potential, HSE06's valence-band top lies 0.71 eV below r²SCAN's, and its conduction-band bottom 0.33 eV above r²SCAN's, whose gap is 4.14 eV with the supercell's settings. These values leave out spin–orbit coupling, which narrows the ground state's gap by 0.04 eV. HSE06 can make a gap this wide too narrow, and both limits too hopeful. In our tests the limits were up to 0.7 eV too hopeful in main-group oxides and nitrides, and the gaps fell shortest in salts, while those of titanates and a tantalate were about right. The chemical potentials are bounded by the crystal's competing phases, calculated in our DFT code with r²SCAN at 0 K, and by O₂ at 1000 K and 1 bar, with free energies from CODATA and the NIST-JANAF tables. Any lower form of its own formula is ignored.", "p-type limit: 0.83 eV, counted from the valence-band top into the gap. With the Fermi level there, the O vacancy (2+) costs nothing. This is in the growth that favours p-type doping most, with chemical potentials, counted from the elements at 0 K, of −4.60 eV for Ba, −10.37 eV for Hf and −1.10 eV for O, in equilibrium with O₂ gas at 1000 K and 1 bar and solid Ba₄Hf₃O₁₀ from the Materials Project.", "In that growth, with the Fermi level at the valence-band top, the formation energies, in the order in which the donors would pin it, are −1.65 eV for the O vacancy (2+), −0.56 eV for Hf on O (6+), 0.10 eV for interstitial Hf (4+), 1.06 eV for Ba on O (4+), 2.26 eV for Hf on O (5+, spin 1/2), 0.98 eV for Hf on Ba (2+), 1.74 eV for interstitial Ba (2+), 3.44 eV for Ba on O (3+, spin 1/2), 5.58 eV for Hf on O (4+), 1.66 eV for the O vacancy (+, spin 1/2), 9.70 eV for Hf on O (3+, spin 1/2), 7.01 eV for Ba on O (2+), 6.27 eV for interstitial Ba (+, spin 1/2), 6.82 eV for O on Hf (+, spin 1/2), 14.14 eV for Hf on O (2+) and 11.17 eV for Ba on O (+, spin 1/2). Around the O vacancy (2+), its 2 nearest Hf (at first 2.11 Å away) move about 0.2 Å outwards.", "n-type limit: 0.00 eV, counted from the conduction-band bottom into the gap, and so inside the band. Only with the Fermi level there would the Ba vacancy (2−) cost nothing. In a gap this wide, the error in that edge leaves it open whether n-type doping is hindered. This is in the growth that favours n-type doping most, with chemical potentials, counted from the elements at 0 K, of 0.00 eV for Ba, −1.16 eV for Hf and −5.70 eV for O, in equilibrium with elemental Ba and solid Ba₄Hf₃O₁₀ from the Materials Project.", "In that growth, with the Fermi level at the conduction-band bottom, the formation energies, in the order in which the acceptors would pin it, are 0.00 eV for the Ba vacancy (2−), 0.56 eV for the Hf vacancy (4−), 0.84 eV for interstitial O (2−), 2.18 eV for O on Ba (4−), 4.01 eV for the Hf vacancy (3−, spin 1/2), 4.27 eV for O on Ba (3−, spin 1/2), 2.87 eV for Ba on Hf (2−), 7.43 eV for O on Hf (4−), 8.55 eV for Hf on O (4−), 8.60 eV for Hf on O (3−, spin 1/2), 11.58 eV for Ba on O (4−), 6.42 eV for O on Ba (2−), 10.25 eV for O on Hf (3−, spin 1/2), 11.15 eV for Ba on O (3−, spin 1/2), 7.62 eV for Ba on O (2−), 3.85 eV for interstitial O (−, spin 1/2), 9.41 eV for Hf on O (2−, spin 1), 6.55 eV for Ba on Hf (−, spin 1/2), 13.77 eV for O on Hf (2−), 8.19 eV for Ba on O (−, spin 1/2), 9.63 eV for Hf on O (−, spin 1/2), 9.73 eV for O on Ba (−, spin 1/2) and 17.19 eV for O on Hf (−, spin 1/2). Where a defect costs more at a greater charge, by these energies it never takes that charge with the Fermi level in the gap. For O on Hf (6−) there is only a rough estimate from PBEsol, by which it would pin the Fermi level later. Around the Ba vacancy (2−), its 9 nearest O (at first 2.66 to 2.95 Å away) move about 0.15 Å outwards.", "O on Ba (2+), O on Ba (+) and O on Hf (2+) are left out, since each doesn't hold that charge here, and takes electrons from the valence band or from distant atoms. Whether a defect holds a charge was tested only in PBEsol or r²SCAN, so a state that is left out might be held with the Fermi level between r²SCAN's band edge and HSE06's. One of the runs for each of Hf on O (6+), O on Ba (4−) and O on Hf (6−) gave no usable energy, so a cheaper form may have been missed. A hole or an electron in a wide orbital that is made of a band's own states is taken to move with that band's edge from r²SCAN to HSE06. The formation energies above include that change, which is 0.67 eV for Ba on O (4−) and 0.33 eV for Ba on O (3−, spin 1/2)."]}, "run_times": {"this_property": ["Our DFT code, r²SCAN single point (12 atoms, 64 k-points): 14 s on 4 vCPUs (AMD EPYC 7R43).", "Our DFT code, HSE06 single point with band energies (12 atoms, 25 k-points, bands at 5 k-points): 24 s on 16 vCPUs (AMD EPYC).", "Our DFT code, r²SCAN single point with band energies (12 atoms, 147 k-points, bands at 4 k-points): 14 s on 4 vCPUs (Intel Xeon Platinum 8488C).", "Our DFT code, r²SCAN DFPT Γ-point phonons, permittivity and Born charges with their ground state (12 atoms, 64 k-points, further k-points of its own for the field's response): 27 s on 16 vCPUs (Intel Xeon).", "pydefect, finite-size charge corrections, 133 runs: 2 to 6 s each on 4 vCPUs (Intel Xeon), summing to 7.7 min.", "Its runs, timed or not, include those on the perfect crystal, and any on an element, but not those behind its hull of competing phases."]}}